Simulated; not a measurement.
{"formula": "SrBiPuO6", "space_group": "P-31c", "property": "magnetic ordering temperature, exchange couplings and magnons", "method": {"name": "r²SCAN+U (U = 1 eV on Pu) fit to collinear orders' energies, with a classical Monte Carlo", "program": "The DFT code and UppASD 6.0.2", "known_error": "Our tests had too few crystals with such spins to give its error."}, "notes": ["The couplings are from the energies of collinear orders, with the relaxed crystal held. 10 runs were made, in cells of up to 36 atoms. The k-meshes have 16 to 48 points.", "The Curie–Weiss temperature is much rougher than an ordering temperature, and can have the wrong sign where couplings compete.", "With the same couplings, quantum spins S would have mean-field and Curie–Weiss temperatures (S + 1)/S times as large as these classical ones.", "With a U the couplings and magnons may still be too strong. Classical spins order too low, which can hide that in the temperature.", "The remaining notes are on the crystal's structure and ground state.", "With spin–orbit coupling a gap in r²SCAN+U is usually too narrow, so it needn't be nearer the real one than the gap without.", "r²SCAN+U can choose the wrong magnetic order, or give one to a crystal that really has none."], "caution": "Some of these results are doubtful; see the notes after them.", "values": {"neel_temperature_K": null}, "structure": {"cell": {"a": 5.867, "c": 9.987}, "sites": [["Sr", "2b", 0, 0, 0], ["Bi", "2c", "1/3", "2/3", 0.25], ["Pu", "2d", "2/3", "1/3", 0.25], ["O", "12i", 0.0419, 0.3844, 0.64]], "relaxed_in": "r²SCAN+U (U = 1 eV on Pu)", "starting_structure": "a calculated one from the Alexandria database"}, "ground_state": {"method": "r²SCAN+U", "program": "dft", "energy_above_hull_meV_per_atom": 130, "magnetic_order": "antiferromagnetic"}, "notes_on_the_results": {"notes": ["Because of the f moments of Pu, none of the figures below is given as a value.", "They are fitted to E = −Σ J e·e over pairs of unit vectors, so a positive J favours parallel spins. There are 3 couplings, out to 8.4 Å, which take in those of longer bonds. The fit misses the energies by 0.00 meV per spin, where those energies span 0.60 meV per spin. The spins are Pu 1.0 μB, as their shares of the net moment when all are parallel. Spin–orbit coupling is left out, and the functional describes the f moments of Pu badly, so what follows may be far from the truth.", "The chief couplings in meV, each with the first atom's number of such neighbours and how their spins lie: Pu–Pu −0.12 (6 at 5.87 Å, 67% opposed), +0.03 (6 at 6.03 Å, 33% opposed), −0.03 (6 at 8.42 Å, opposed).", "All of one atom's couplings add up to: Pu +0.47 meV. In such a sum each counts as positive where it favours this order. In the model, parallel spins lie 0.57 meV per spin above this order, with the structure held.", "In the model this order is stable against every small turn, so no spiral, canting or other order lies lower.", "In a classical Monte Carlo (UppASD) it orders at 0.93 K, against 1.8 K in mean field. Couplings that oppose this order cancel 39% of those that favour it. The Monte Carlo's figure is sensitive to errors in that share. The Curie–Weiss temperature is −2.6 K for these classical spins.", "Magnons, by UppASD's linear spin-wave theory without anisotropy: their band is 1.7 meV wide, and long waves travel at 0.88 km/s in the fastest direction and 0.22 in the slowest.", "The remaining notes are on the crystal's structure and ground state.", "The ground state's moments on plutonium are the spins alone, without the orbital moments that spin–orbit coupling brings. The real moments on plutonium, and their order, may be quite different, or they may vanish.", "The ground state's band edges weren't searched for again with spin–orbit coupling, so its gap with that may be too wide."]}, "run_times": {"this_property": ["r²SCAN+U single point, 8 runs (36 atoms, spin-polarised): from 51 s to 1.7 min (both of those: 16 k-points) on 16 vCPUs (Intel Xeon), summing to 9.6 min.", "r²SCAN+U single point, 2 runs (18 atoms, 48 k-points, spin-polarised): 86 s to 2.2 min each on 4 vCPUs (Intel Xeon).", "UppASD, classical Heisenberg Monte Carlo temperature scan with the model's ground state and spin waves (4 spins and 36 couplings per cell, supercells of some thousands of spins): 19 s on 16 vCPUs (AMD EPYC).", "Together these used 2.9 vCPU-hours."]}}